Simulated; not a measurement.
{"formula": "In4SbSe3", "space_group": "I4/mmm", "property": "orbital make-up of the electronic states", "method": {"name": "r²SCAN+rVV10, with Löwdin's projections of the states", "program": "our DFT code", "known_error": "In our tests on 61 crystals, our DFT code and VASP agreed within 0.05 eV on a centre and 1 point on a share nine times in ten, but another choice of orbitals often changes a share by 10 to 60% of itself, and typically moves a centre by 0.1 eV, or by 0.3 for an early metal's d and 0.7 for a metal's p."}, "notes": ["Our DFT code projects the states on free atoms' orbitals, made orthogonal by Löwdin's method, and our own script averages over energy, so counts and shares are approximate.", "A shell's centre is the mean energy of the middle 80% of its filled states, over all its element's atoms, and its marks are the means around their 10% and 90% points. Its count includes its share of the bonds, so a formally empty shell has one too.", "Energies are from the Fermi level, and states are counted down to −17 eV. A shell may have gaps between its marks, so its centre is a mean and needn't be a level. Weight in a distant band can pull a mark far out, and the centre too.", "Densities of states are of both spins, and are converged to about 5%, except beside narrow peaks and in dips. Those at the Fermi level are averaged over about 0.1 eV, so beside a steep edge they take in its tail.", "The rest of the states lies in shells that aren't named, such as most elements' outer s, or in no orbital, as between the atoms.", "These states are calculated without spin–orbit coupling, which would split In 5p, Sb 5p and Se 4p."], "values": {"filled_shells": {"In 5s": {"electrons_per_atom": 1.3, "centre_eV": -4.94, "lower_mark_eV": -8.8, "upper_mark_eV": -0.7}, "In 5p": {"electrons_per_atom": 1.5, "centre_eV": null, "lower_mark_eV": null, "upper_mark_eV": -1.4}, "Sb 5s": {"electrons_per_atom": 1.5, "centre_eV": -9.62, "lower_mark_eV": -10.5, "upper_mark_eV": -4.7}, "Sb 5p": {"electrons_per_atom": 3.5, "centre_eV": -3.25, "lower_mark_eV": -6.5, "upper_mark_eV": -1.4}, "Se 4p": {"electrons_per_atom": 4.5, "centre_eV": -3.65, "lower_mark_eV": -6.4, "upper_mark_eV": -1.7}}, "states_at_the_fermi_level_per_eV_per_atom": 0.34, "mean_states_per_eV_per_atom_in_ranges_from_the_fermi_level": {"−1.5 to 0 eV": 0.23, "−0.3 to 0 eV": 0.32, "0 to 0.3 eV": 0.38, "0 to 1.5 eV": 0.34}, "shares_at_the_fermi_level_percent": {"In 5s": 39, "Se 4p": 28, "In 5p": 20, "Sb 5p": 7, "Sb 5s": 1, "the rest": 5}, "states_at_the_fermi_level_per_eV_per_atom_of_its_element": {"In 5s": 0.26, "In 5p": 0.14, "Sb 5s": 0.019, "Sb 5p": 0.2, "Se 4p": 0.26}}, "structure": {"cell": {"a": 5.901, "c": 11.669}, "sites": [["In", "4c", 0, 0.5, 0], ["In", "4e", 0, 0, 0.2545], ["Sb", "2a", 0, 0, 0], ["Se", "2b", 0, 0, 0.5], ["Se", "4d", 0, 0.5, 0.25]], "relaxed_in": "r²SCAN+rVV10", "starting_structure": "a calculated one from the Alexandria database"}, "ground_state": {"method": "r²SCAN+rVV10", "program": "our DFT code", "energy_above_hull_meV_per_atom": 63, "magnetic_order": "none"}, "notes_on_the_results": {"notes": ["Part of In 5p lies far down, among the s bands, which pull its lower mark down to −13.7 eV, and can pull its centre too, which comes out at −5.48 eV, so neither is given as a value.", "Within 1.5 eV of the Fermi level the density of states, per eV and atom and averaged over about 0.1 eV, is highest (0.47) at the lower end of that range. Within 1.5 eV of the Fermi level it is lowest (0.15) at −1.00 eV."]}, "run_times": {"this_property": ["Our DFT code, r²SCAN+rVV10 single point with density of states (8 atoms, 7×7×7 k-mesh, 13×13×13 k-mesh for the density of states): 19 s on 16 vCPUs (AMD EPYC)."]}}